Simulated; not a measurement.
{"formula": "Co2FeSi", "space_group": "Fm-3m", "property": "relaxed structure and ground state", "method": {"name": "r²SCAN", "program": "dft", "in_general": "The crystal is relaxed with density functional theory in a plane-wave PAW code, using r²SCAN, a meta-GGA functional, with spin. DFT starts from a learned potential's guess (PET-MAD or PET-OMat) where that lies near the starting structure, and from the starting structure too where the guess goes far. A few collinear magnetic orders are tried wherever a moment survives, and the relaxation keeps the starting symmetry unless such an order lowers it. All this is at 0 K, for perfectly ordered crystals, without zero-point energy, spin–orbit coupling, a Hubbard U or long-range dispersion forces.", "caveats": ["In our tests r²SCAN made most magnetic metals' net moments too large, a few by over half. A weak moment can be several times too large, and even a large one may not be real.", "r²SCAN puts the magnetic metals Cr, Fe and Co too low in energy beside many of their compounds, so one that has been made can seem unstable, most of all where that element is among its competing phases. In our tests, the formation energies of CoSb, Co₂P, Zr₂Co, HfCo₂, FeGe, FeSi and Cr₃Si lay about 0.1 to 0.2 eV per atom above measured ones, but those of Pt's alloys with Cr or Fe (CrPt₃, FePt, FePt₃ and Fe₃Pt) lay about as far below."]}, "notes": ["r²SCAN puts the magnetic metals Cr, Fe and Co too low in energy beside many of their compounds, so one that has been made can seem unstable, most of all where that element is among its competing phases. In our tests, the formation energies of CoSb, Co₂P, Zr₂Co, HfCo₂, FeGe, FeSi and Cr₃Si lay about 0.1 to 0.2 eV per atom above measured ones, but those of Pt's alloys with Cr or Fe (CrPt₃, FePt, FePt₃ and Fe₃Pt) lay about as far below.", "In our tests r²SCAN made most magnetic metals' net moments too large, a few by over half. A weak moment can be several times too large, and even a large one may not be real."], "values": {"volume_Å3_per_atom": 10.98, "density_g_per_cm3": 7.63, "formation_energy_eV_per_atom": -0.416, "cohesive_energy_eV_per_atom": 5.11, "band_gap_eV": 0.0, "magnetic_order": "ferromagnetic", "net_spin_moment_μB_per_formula_unit": 5.98, "largest_atomic_spin_moment_μB": 3.1}, "structure": {"cell": {"a": 5.6}, "sites": [["Co", "8c", 0.25, 0.25, 0.25], ["Fe", "4a", 0, 0, 0], ["Si", "4b", 0.5, 0.5, 0.5]], "relaxed_in": "r²SCAN", "starting_structure": "a calculated one from the Materials Project", "before_relaxation": {"space_group": "Fm-3m", "cell": {"a": 5.599}, "sites": [["Co", "8c", 0.25, 0.25, 0.25], ["Fe", "4a", 0, 0, 0], ["Si", "4b", 0.5, 0.5, 0.5]]}}, "notes_on_the_results": {"notes": ["Relaxed Co₂FeSi: space group Fm-3m, 4 atoms in the primitive cell, 10.98 Å³ per atom, 7.63 g/cm³", "Neighbours: Co has 4 Fe at 2.43 Å, 4 Si at 2.43 Å and 6 Co at 2.80 Å. Fe has 8 Co at 2.43 Å and 6 Si at 2.80 Å. Si has 8 Co at 2.43 Å and 6 Fe at 2.80 Å. The shortest Fe–Fe distance is 3.96 Å and Si–Si 3.96 Å.", "Formation energy: −0.416 eV per atom, from ferromagnetic fcc Co (space group Fm-3m, lower in r²SCAN than its usual form), ferromagnetic bcc Fe (space group Im-3m) and Si (space group Fd-3m).", "Cohesive energy: 5.11 eV per atom, from free atoms. The elements' own are Co 4.73, Fe 4.67, Si 4.67. The calculated values leave out spin–orbit coupling, which lowers the cohesive energy of this crystal by 0.07 eV per atom, to 5.04. That estimate has only the changes in the elements' own cohesive energies.", "Magnetism: ferromagnetic, with a net moment of 5.98 μB per formula unit (μ₀M = 1.588 T). The moments within atomic spheres, whose radii are about 0.4 of each atom's shortest bond and so grow with it, are Co 1.54, Fe 3.10 μB.", "This is the lowest state found from nine collinear starts. On the structure relaxed from parallel spins, rougher runs with fewer k-points give the states these energies in meV per Co or Fe atom, by the share of pairs that are opposed: parallel, 0; 1/4 of Co–Fe at 2.43 Å and 1/3 of Co–Co at 2.80 Å, +161; 1/4 of Co–Fe at 2.43 Å and half of Co–Co at 2.80 Å, +191. With each relaxed and with the full k-points, the best other state of short period lies 184 meV per Co or Fe atom higher. An order that turns over less often, as with two layers up and two down, or unevenly, as with one spin in four, lies closer to parallel spins, at +153 meV per Co or Fe atom with the full k-points, but isn't counted as the best other state. The list leaves out further states, from +274 up.", "Band gap (r²SCAN): none, so it is a metal. The density of states at the Fermi level, averaged over about 0.1 eV, is 0.17 per eV per atom. Its spin polarisation is 70%, in favour of the majority spin. It isn't a half-metal: the minority spin has a gap of 0.71 eV, but the Fermi level lies 0.13 eV above it."]}, "run_times": {"this_calculation": ["r²SCAN single point, 10 runs: from 3 s (4 atoms, 6×6×6 k-mesh, spin-polarised) to 28 s (16 atoms, 490 k-points, spin-polarised) on 4 vCPUs, summing to 1.8 min.", "r²SCAN relaxation, 5 runs (spin-polarised): from 5 s (4 atoms, 1,024 k-points, 5 steps) to 71 s (16 atoms, 210 k-points, 6 steps) on 4 vCPUs, summing to 2.0 min.", "r²SCAN single point, 3 runs (spin-polarised, light settings): from 20 s (4 atoms, 9×9×9 k-mesh) to 2.6 min (8 atoms, 512 k-points) on 4 vCPUs, summing to 3.3 min.", "r²SCAN single point with band energies, 3 runs (4 atoms, 17×17×17 k-mesh, spin-polarised): from 17 s (bands at 11 k-points) to 29 s (bands at 12 k-points) on 4 vCPUs, summing to 66 s.", "Together these used 33 vCPU-minutes."]}}